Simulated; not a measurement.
{"formula": "BiCuW2O8", "space_group": "P-1", "property": "Seebeck coefficient against doping and temperature", "of": {"carriers": "electrons"}, "method": {"name": "Boltzmann equation at a constant relaxation time, on HSE06's bands with spin–orbit coupling, as our own script fitted them to its levels and r²SCAN's", "program": "The DFT code and BoltzTraP2 26.3.1", "known_error": "In our tests on 16 doped crystals with gaps under 1 eV in r²SCAN, it missed 66 measured coefficients by 20 μV/K in the median, and nine in ten by under 70."}, "notes": ["BoltzTraP2 interpolated the bands from 436 k-points that symmetry leaves distinct, and misses further points near the edges by about 1 meV.", "Each mass is that of one parabolic band with as many electrons and the same conductivity or Seebeck coefficient.", "The values without an axis are for grains of all orientations side by side. In so low a symmetry the axes are the conductivity's principal ones, which are found anew at each doping and temperature.", "While one sign of carrier conducts, the coefficient depends on how the relaxation time changes with energy, and not on its length. The second set of values has scattering in proportion to the density of states, which in doped crystals missed measurements by more, nearly always falling short, and sometimes had the wrong sign.", "The highest power factor is sought among the dopings of 10¹⁷ to 10²¹ per cm³ that give the coefficient the carriers' own sign, and leave the Fermi level within 0.5 eV of the gap.", "Doping only moves the Fermi level in the static crystal's bands, which is crude at 10²¹ per cm³. Phonon drag and polarons are left out, and whether the crystal can be so doped or so heated isn't calculated.", "The remaining notes are on the crystal's structure and ground state.", "A measured crystal that otherwise matches it is reported with a distortion to a lower symmetry, which the calculated one lacks.", "r²SCAN binds monovalent Cu in oxides too weakly against divalent Cu and the metal, by about 0.1 eV for each Cu atom in our test against measurement. So it makes Cu₂O unstable against CuO and Cu, though the real one is stable.", "r²SCAN puts Cu's and Ag's filled d levels too high, so such a compound's gap is typically 0.8 to 1.5 eV too narrow, and can close.", "With spin–orbit coupling a gap in r²SCAN is usually too narrow, so it needn't be nearer the real one than the gap without."], "caution": "Some of these results are doubtful; see the notes after them.", "values": {"net_doping_per_cm3": [1e+18, 1e+19, 1e+20, 1e+21], "seebeck_coefficient_microvolt_per_K": {"300 K": [-570, -374, -195, -59], "600 K": [-673, -475, -281, -106], "900 K": [-721, -523, -326, -138]}, "seebeck_coefficient_with_scattering_by_density_of_states_microvolt_per_K": {"300 K": [-484, -289, -118, -29], "600 K": [-595, -398, -208, -53], "900 K": [-655, -457, -262, -83]}, "seebeck_coefficient_by_axis_microvolt_per_K": {"best conducting": {"300 K": [-572, -376, -198, -61], "600 K": [-675, -477, -283, -104], "900 K": [-720, -521, -324, -133]}, "second": {"300 K": [-549, -353, -174, -61], "600 K": [-663, -466, -275, -109], "900 K": [-727, -528, -332, -150]}, "third": {"300 K": [-590, -393, -206, -43], "600 K": [-671, -473, -276, -118], "900 K": [-728, -530, -335, -164]}}, "conductivity_over_relaxation_time_1e18_per_ohm_m_s": {"300 K": [0.028, 0.28, 2.7, 21], "600 K": [0.023, 0.23, 2.3, 18], "900 K": [0.018, 0.18, 1.8, 15]}, "conductivity_over_relaxation_time_by_axis_1e18_per_ohm_m_s": {"best conducting": {"300 K": [0.063, 0.63, 6.1, 51], "600 K": [0.053, 0.53, 5.2, 42], "900 K": [0.042, 0.42, 4.1, 34]}, "second": {"300 K": [0.014, 0.14, 1.3, 8.7], "600 K": [0.0097, 0.097, 0.94, 7.4], "900 K": [0.0076, 0.076, 0.74, 6.2]}, "third": {"300 K": [0.0076, 0.076, 0.77, 4.9], "600 K": [0.0067, 0.067, 0.65, 4.7], "900 K": [0.0053, 0.053, 0.52, 4.3]}}, "undoped_seebeck_coefficient_microvolt_per_K": {"900 K": -703}, "undoped_seebeck_coefficient_with_scattering_by_density_of_states_microvolt_per_K": {"900 K": -923}, "undoped_seebeck_coefficient_by_axis_microvolt_per_K": {"best conducting": {"900 K": -945}, "second": {"900 K": -287}, "third": {"900 K": -114}}, "undoped_conductivity_over_relaxation_time_1e18_per_ohm_m_s": {"900 K": 0.00017}, "undoped_conductivity_over_relaxation_time_by_axis_1e18_per_ohm_m_s": {"best conducting": {"900 K": 0.00033}, "second": {"900 K": 8.7e-05}, "third": {"900 K": 7.6e-05}}, "undoped_carriers_of_each_sign_per_cm3": {"900 K": 7400000000000000.0}, "fermi_level_above_the_conduction_band_bottom_eV": {"300 K": [-0.1, -0.04, 0.03, 0.16], "600 K": [-0.27, -0.15, -0.03, 0.14], "900 K": [-0.47, -0.29, -0.11, 0.1]}, "conductivity_mass_in_electron_masses": {"300 K": [1.0, 1.0, 1.0, 1.3], "600 K": [1.2, 1.2, 1.2, 1.6], "900 K": [1.5, 1.5, 1.6, 1.9]}, "seebeck_mass_in_electron_masses": {"300 K": [1.8, 1.8, 2.0, 2.0], "600 K": [2.0, 2.0, 2.0, 1.9], "900 K": [1.9, 1.9, 1.9, 1.8]}, "highest_power_factor_over_relaxation_time_1e10_W_per_m_K2_s": {"300 K": 12, "600 K": 25, "900 K": 31}, "doping_at_that_power_factor_per_cm3": {"300 K": 3e+20, "600 K": 4e+20, "900 K": 6e+20}, "seebeck_coefficient_at_that_power_factor_microvolt_per_K": {"300 K": -127, "600 K": -167, "900 K": -184}, "gap_of_these_bands_eV": 1.81}, "structure": {"cell": {"a": 5.01, "b": 6.052, "c": 6.161, "alpha": 109.45, "beta": 92.08, "gamma": 112.49}, "sites": [["Bi", "1a", 0, 0, 0], ["Cu", "1f", 0.5, 0, 0.5], ["W", "2i", 0.2443, 0.4767, 0.6667], ["O", "2i", 0.003, 0.254, 0.7759], ["O", "2i", 0.032, 0.6899, 0.6623], ["O", "2i", 0.4608, 0.2968, 0.5227], ["O", "2i", 0.4965, 0.7255, 0.9244]], "relaxed_in": "r²SCAN", "starting_structure": "a measured one from the Crystallography Open Database"}, "ground_state": {"method": "r²SCAN", "program": "dft", "energy_above_hull_meV_per_atom": 28, "magnetic_order": "none"}, "notes_on_the_results": {"notes": ["The bands are r²SCAN's, corrected by a fit to HSE06's own levels at 49 k-points. Near the edges the fit misses a point that is left out of it by about 2 meV, on average.", "The bands have a gap of 1.81 eV, against a gap of 0.94 eV in r²SCAN with spin–orbit coupling.", "Within 0.3 eV of their bottom, the conduction bands have minima at the zone-boundary point k = (0.5, −0.5, 0) (one valley) and at the zone-boundary point k = (0.5, 0, −0.5) (one valley, 0.04 eV higher). Here k is in the reciprocal axes of the conventional cell. Valleys with a barrier of under 15 meV between them count as one.", "The undoped values hang on the gap, and the coefficient above all on the assumption that electrons and holes have the same relaxation time. At 900 K they hold only for a perfect crystal, since a real one's defects can outnumber so few carriers. At 900 K the coefficient can be tens of μV/K off, since the sums count no state over 18 kT from the Fermi level. At 300 and 600 K the gap is too wide for the sums to give them.", "The remaining notes are on the crystal's structure and ground state.", "The crystal's relaxation began in space group P1 with 12 atoms in the primitive cell, and ended within 0.03 Å of the higher symmetry of space group P-1."]}, "run_times": {"this_property": ["r²SCAN+SOC single point with band energies, 6 runs (12 atoms, 64 k-points): from 21 s (bands at 19 k-points) to 49 s (bands at 102 k-points) on 16 vCPUs (AMD EPYC), summing to 3.8 min.", "Gaussian-process model of a hybrid's correction to the bands, 3 runs: 1 s each on 4 vCPUs, summing to 3 s.", "HSE06+SOC single point with band energies (12 atoms, 36 k-points, bands at 18 k-points, light settings): 4.0 min on 16 vCPUs (AMD EPYC).", "r²SCAN+SOC single point with band energies (12 atoms, 64 k-points, bands at 17 k-points): 21 s on 16 vCPUs (AMD EPYC).", "HSE06+SOC single point with band energies (12 atoms, 36 k-points, bands at 12 k-points, light settings): 1.9 min on 16 vCPUs (AMD EPYC).", "BoltzTraP2, band interpolation and Boltzmann transport (12 atoms, 6 bands, 436 irreducible k-points): 8 s on 4 vCPUs (Intel Xeon).", "BoltzTraP2, band interpolation and search for valleys (12 atoms, 6 bands, 436 irreducible k-points): 4 s on 4 vCPUs (Intel Xeon).", "Together these used 2.7 vCPU-hours."]}}